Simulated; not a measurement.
{"formula": "RbPb2UBr8", "space_group": "P2/m", "property": "electric field gradients and quadrupole couplings", "method": {"name": "r²SCAN+U (U = 1 eV on uranium)", "program": "dft", "known_error": "In our tests on 74 crystals, none a known magnet or with a U, 83 quadrupole couplings lay typically 10% from the measured ones, but small ones can be far off, and in four salts with nearly degenerate d orbitals Fe's Mössbauer splittings were mostly 1.6 to 3 times too large."}, "notes": ["The gradients are for atoms at rest. Vzz is the tensor's principal value of largest size. A coupling is the size of eQVzz/h, for the isotope's tabulated quadrupole moment Q (Stone, IAEA, INDC(NDS)-0833, 2021). A site's number counts its element's sites in the structure's order.", "Spin–orbit coupling is left out, which can move the gradients at and beside Pb and U. In our tests it moved some heavy elements' by next to nothing, and Bi's in Bi₂Se₃ by over half.", "We haven't compared a gradient at Pb with measurement, so the known error doesn't cover it.", "The gradients are those of the magnetic state, whose order, uneven filling of the orbitals or slight distortion can give a site a gradient or an asymmetry that the structure's symmetry forbids. Where it makes a site's atoms differ, the largest is given. An NQR line leaves out the hyperfine field of that order, which would split it.", "The remaining notes are on the crystal's structure and ground state.", "The ground state's moments on uranium are the spins alone, without the orbital moments that spin–orbit coupling brings. The real moments on uranium, and their order, may be quite different, or they may vanish.", "Without spin–orbit coupling, the gap in r²SCAN+U of a compound of Pb, Bi or Po can be far wider than the real one, as it is in PbTe and Bi₂Te₃.", "With spin–orbit coupling a gap in r²SCAN+U is usually too narrow, so it needn't be nearer the real one than the gap without.", "r²SCAN+U can choose the wrong magnetic order, or give one to a crystal that really has none."], "caution": "Some of these results are doubtful; see the notes after them.", "structure": {"cell": {"a": 6.905, "b": 9.329, "c": 7.321, "beta": 90.54}, "sites": [["Rb", "1a", 0, 0, 0], ["Pb", "2l", 0.5, 0.2468, 0.5], ["U", "1b", 0, 0.5, 0], ["Br", "2m", 0.2643, 0, 0.6214], ["Br", "2n", 0.2405, 0.5, 0.6663], ["Br", "4o", 0.2531, 0.2806, 0.156]], "relaxed_in": "r²SCAN+U (U = 1 eV on uranium)", "starting_structure": "a calculated one from the Alexandria database"}, "values": {"sites": {"Rb": {"Vzz_1e21_V_per_m2": 1.16, "asymmetry": 0.68, "isotope": "87Rb", "quadrupole_coupling_size_MHz": 3.74, "highest_NQR_line_MHz": 2.01}, "Pb": {"Vzz_1e21_V_per_m2": -7.89, "asymmetry": 0.8}, "U": {"Vzz_1e21_V_per_m2": null}, "Br1": {"Vzz_1e21_V_per_m2": -14.8, "asymmetry": 0.97, "Vzz_axis": "at 88° to its shortest bond (to Pb)", "isotope": "79Br", "quadrupole_coupling_size_MHz": 110, "highest_NQR_line_MHz": 63.2}, "Br2": {"Vzz_1e21_V_per_m2": -15.1, "asymmetry": 0.45, "Vzz_axis": "at 80° to its shortest bond (to U)", "isotope": "79Br", "quadrupole_coupling_size_MHz": 113, "highest_NQR_line_MHz": 58.1}, "Br3": {"Vzz_1e21_V_per_m2": 15.0, "asymmetry": 0.35, "Vzz_axis": "at 28° to its shortest bond (to U)", "isotope": "79Br", "quadrupole_coupling_size_MHz": 112, "highest_NQR_line_MHz": 56.9}}}, "ground_state": {"method": "r²SCAN+U", "program": "dft", "energy_above_hull_meV_per_atom": 58, "magnetic_order": "ferromagnetic", "kind_of_order_is_decided_in_this_method": false}, "notes_on_the_results": {"notes": ["In 10²¹ V/m², Vzz comes out as −8.6 (asymmetry 0.37) at U. That isn't given as a value, since the f shell may be partly filled, and this calculation can't be relied on for which of its orbitals are filled.", "By Löwdin's projections, Br1's p orbital along the axis of Vzz holds 1.94 electrons, and the two across it 1.77 each on average; Br2's p orbital along the axis of Vzz holds 1.90 electrons, and the two across it 1.76 each on average; Br3's p orbital along the axis of Vzz holds 1.70 electrons, and the two across it 1.87 each on average. These counts move charge from anions to cations, so they compare only between sites with like neighbours, and to about 0.03 electron. In our tests an imbalance of under 0.2 electron followed the gradient poorly.", "Where the asymmetry is near 1, Vzz's sign and axis say little.", "The remaining notes are on the crystal's structure and ground state.", "The magnetic order is undecided, since the lowest states are too close to rank with confidence.", "The gap depends on the order: in r²SCAN+U and on the same k-points, another state, with opposed spins and no net moment, has a gap that is 0.09 eV wider.", "The electrons with a U may settle in several states, and this is the lowest that a search found in this cell."]}, "run_times": {"this_property": ["r²SCAN+U single point with electric field gradients (12 atoms, 112 k-points, spin-polarised): 59 s on 16 vCPUs (Intel Xeon).", "r²SCAN+U single point (12 atoms, 112 k-points, spin-polarised): 78 s on 16 vCPUs (Intel Xeon).", "Together these used 37 vCPU-minutes."]}}